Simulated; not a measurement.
{"formula": "TiNbMnFe", "space_group": "P4mm", "property": "Bader charges", "method": {"name": "r²SCAN, with Bader's analysis of the density", "program": "our DFT code", "known_error": "In our tests on over 100 crystals, our DFT code's and VASP's mean charges of an element differed by 0.01 e in the median, and by about 0.3 e at most, in perchlorates, where our DFT code's match a calculation with all the electrons."}, "notes": ["A Bader charge is not an oxidation state: in a salt it's usually smaller, and in an alloy it also counts how the atoms share the space.", "Our own script averages the atoms' charges, and gives any maximum of the density on a bond between two like atoms of a non-metal or metalloid to those atoms.", "Electrons between the atoms, as in an electride, count as an atom's unless the density has a maximum there.", "The remaining notes are on the crystal's structure and ground state.", "r²SCAN puts the magnetic metals Cr, Fe and Co too low in energy beside many of their compounds, so one that has been made can seem unstable, most of all where that element is among its competing phases.", "r²SCAN can give a metal moments that are too large, or that the real one lacks, and can choose the wrong order."], "values": {"mean_charges_e": {"Ti": 1.24, "Nb": 0.73, "Mn": -0.92, "Fe": -1.05}, "mean_basin_volumes_Å3": {"Ti": 9.9, "Nb": 14.1, "Mn": 15.1, "Fe": 15.5}}, "structure": {"cell": {"a": 3.021, "c": 5.98}, "sites": [["Ti", "1a", 0, 0, 0], ["Nb", "1a", 0, 0, 0.496], ["Mn", "1b", 0.5, 0.5, 0.2473], ["Fe", "1b", 0.5, 0.5, 0.751]], "relaxed_in": "r²SCAN", "starting_structure": "a calculated one from the Alexandria database"}, "ground_state": {"method": "r²SCAN", "program": "our DFT code", "energy_above_hull_meV_per_atom": 61, "magnetic_order": "antiferromagnetic"}, "run_times": {"this_property": ["Our DFT code, r²SCAN single point with Bader charges (8 atoms, 1,936 k-points, spin-polarised): 45 s on 16 vCPUs (AMD EPYC)."]}}